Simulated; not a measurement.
{"formula": "Na2LuWO4(PO4)", "space_group": "Ibca", "property": "relaxed structure and formation energy", "method": {"name": "r²SCAN", "program": "dft", "known_error": "On oxides and halides in our tests, it missed measured formation enthalpies by 0.07 eV per atom and volumes by 1% on average. Its competing phases and elements may have used any of our builds. Put on one zero, their energies agreed within 0.13 meV per atom in nine of ten, but about one magnetic run in fifty ended in another state."}, "notes": ["A learned potential took the relaxation's first steps, and DFT finished it. No distortion of lower symmetry was looked for, except any that an order of spins or orbitals brings, so the crystal may be unstable against one.", "The values with spin–orbit coupling rest on a further run, with no atom moved. All the others leave it out.", "The hull is built from a list of measured and predicted phases of these elements, in the same method. Most of those were relaxed by a learned potential and then loosely by DFT, which in a few left the potential's cell as it was.", "In our tests the cohesive energies of 22 transition metals missed by 0.4 eV per atom on average, and a compound carries its elements' errors in proportion.", "A label such as O1 counts that element's sites, in the structure's order.", "Our list of phases has no other structure of this formula, so none was compared.", "In a wide-gap oxide of Ti, V, Nb, Ta, Mo or W, the gap in r²SCAN is typically 0 to 15% below the measured edge of absorption, by our tests."], "values": {"formation_energy_eV_per_atom": -2.744, "energy_above_hull_meV_per_atom": 21, "cohesive_energy_eV_per_atom": 5.86, "band_gap_eV": 5.29, "gap_is_direct": true, "least_direct_gap_eV": 5.29, "density_g_per_cm3": 5.13, "volume_Å3_per_atom": 14.03, "magnetic_order": "none", "formation_energy_with_spin_orbit_eV_per_atom": -2.739, "band_gap_with_spin_orbit_eV": 5.2, "least_direct_gap_with_spin_orbit_eV": 5.2, "dimensions_of_bonding": 3, "is_polar": false, "nearest_neighbours_Å": {"P–O": 1.53, "W–O": 1.77, "Lu–O": 2.22, "Na–O": 2.27}, "neighbours": {"Na": "6 O at 2.27 to 2.91 Å [1 more O at 3.27 Å]", "Lu": "8 O at 2.22 to 2.40 Å", "W": "4 O (2 at 1.77 and 2 at 1.79 Å) [WO₄ tetrahedron]", "P": "4 O (2 at 1.53 and 2 at 1.54 Å)", "O1": "1 W at 1.77 Å and 2 Na at 2.27 and 2.64 Å", "O2": "1 P at 1.54 Å, 2 Lu at 2.22 and 2.40 Å and 1 Na at 2.91 Å", "O3": "1 W at 1.79 Å, 1 Lu at 2.24 Å and 1 Na at 2.90 Å", "O4": "1 P at 1.53 Å, 2 Na at 2.35 and 2.44 Å and 1 Lu at 2.38 Å"}, "shortest_distances_of_other_pairs_Å": {"Na–P": 3.23, "Na–Lu": 3.58, "Na–Na": 3.66, "Lu–W": 3.69, "Na–W": 3.7, "Lu–Lu": 3.79}, "lowest_mixture_of_other_formulas": [{"formula": "Na2WO4", "space_group": "Fd-3m", "share_of_atoms": 0.538, "formation_energy_eV_per_atom": -2.339, "structure_is_from": "the Materials Project"}, {"formula": "LuPO4", "space_group": "I4_1/amd", "share_of_atoms": 0.462, "formation_energy_eV_per_atom": -3.261, "structure_is_from": "the Materials Project"}], "energy_above_that_mixture_meV_per_atom": 21}, "structure": {"cell": {"a": 6.776, "b": 11.983, "c": 17.966}, "sites": [["Na", "16f", 0.0055, 0.0573, 0.1542], ["Lu", "8d", 0.25, 0.3211, 0], ["W", "8e", 0, 0.25, 0.324], ["P", "8d", 0.25, 0.0679, 0], ["O", "16f", 0.041, 0.1292, 0.7697], ["O", "16f", 0.0728, 0.1484, 0.0065], ["O", "16f", 0.2146, 0.2268, 0.3804], ["O", "16f", 0.2409, 0.0086, 0.5683]], "relaxed_in": "r²SCAN", "before_relaxation": {"source": "a calculated one from the Materials Project", "space_group": "Ibca", "cell": {"a": 6.828, "b": 12.109, "c": 18.262}, "sites": [["Na", "16f", 0.0098, 0.0633, 0.153], ["Lu", "8d", 0.25, 0.3228, 0], ["W", "8e", 0, 0.25, 0.3247], ["P", "8d", 0.25, 0.0698, 0], ["O", "16f", 0.0445, 0.1294, 0.7691], ["O", "16f", 0.0731, 0.1505, 0.0075], ["O", "16f", 0.2156, 0.2236, 0.3822], ["O", "16f", 0.2356, 0.0071, 0.5676]]}}, "notes_on_the_results": {"notes": ["Through its 6 O, Na shares a face with 1 Lu, edges with 1 Na and 1 P, and corners with 2 Na (Na–O–Na 100°), 2 Lu, 3 W and 1 P. Through its 8 O, Lu shares faces with 2 Na, edges with 2 Lu and 2 P, and corners with 4 Na, 2 W and 2 P. Through its 4 O, W shares corners with 6 Na and 2 Lu. Through its 4 O, P shares edges with 2 Na and 2 Lu, and corners with 2 Na and 2 Lu.", "The formation energy is relative to bcc Na, hcp Lu (ferromagnetic in r²SCAN, unlike the real metal; the moments lower that metal by about 25 meV per Lu atom), bcc W, black P (measured enthalpies usually start from red P or else from white P, which lies higher) and O₂ molecules.", "The relaxed crystal is itself among the listed phases, one from the Materials Project, and the Materials Project or the COD lists a sample in its space group.", "No moments survive from a start with parallel spins.", "The band gap is direct, at the zone-boundary point k = (0, 0, 1). Here k is in the reciprocal axes of the conventional cell."]}, "run_times": {"relaxation_and_ground_state": ["The learned potential PET-MAD, first guess at the structure, which DFT may not use (52 atoms): 19 s on 4 vCPUs (AMD EPYC).", "r²SCAN single point, 2 runs (52 atoms): 9 s (16 k-points, spin-polarised) and 18 s (72 k-points) on 16 vCPUs (AMD EPYC).", "r²SCAN single point (52 atoms, 12 k-points): 29 s on 4 vCPUs (Intel Xeon).", "r²SCAN relaxation (52 atoms, 16 k-points, 7 steps): 41 s on 16 vCPUs (Intel Xeon).", "r²SCAN single point with band energies, 2 runs (52 atoms, 16 k-points): 8 s (bands at 4 k-points) and 18 s (bands at 36 k-points) on 16 vCPUs (AMD EPYC).", "r²SCAN+SOC single point with band energies (52 atoms, 12 k-points, bands at 9 k-points): 31 s on 16 vCPUs (AMD EPYC).", "Together these used 37 vCPU-minutes."]}}